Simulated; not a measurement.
{"formula": "AgAsSe2", "space_group": "P3m1", "property": "relaxed structure and formation energy", "method": {"name": "r²SCAN+rVV10", "program": "dft"}, "notes": ["A learned potential took the relaxation's first steps, and DFT finished it. No distortion of lower symmetry was looked for, except any that an order of spins or orbitals brings, so the crystal may be unstable against one.", "The hull is built from a list of measured and predicted phases of these elements, in the same method. Most of those were relaxed by a learned potential and then loosely by DFT, which in a few left the potential's cell as it was.", "In our tests the cohesive energies of 22 transition metals missed by 0.4 eV per atom on average, and a compound carries its elements' errors in proportion.", "A label such as Se1 counts that element's sites, in the structure's order.", "The formation energy is relative to fcc Ag, grey As and trigonal Se.", "r²SCAN+rVV10 puts Cu's and Ag's filled d levels too high, so such a compound's gap is typically 0.6 to 1.1 eV too narrow, and can close."], "caution": "Some of these results are doubtful; see the notes after them.", "structure": {"cell": {"a": 4.473, "c": 6.129}, "sites": [["Ag", "1a", 0, 0, 0], ["As", "1b", "1/3", "2/3", 0.4946], ["Se", "1a", 0, 0, 0.5717], ["Se", "1b", "1/3", "2/3", 0.1124]], "relaxed_in": "r²SCAN+rVV10", "before_relaxation": {"source": "a calculated one from the Alexandria database", "space_group": "P3m1", "cell": {"a": 4.529, "c": 6.281}, "sites": [["Ag", "1a", 0, 0, 0], ["As", "1b", "1/3", "2/3", 0.4921], ["Se", "1a", 0, 0, 0.5757], ["Se", "1b", "1/3", "2/3", 0.114]]}}, "values": {"formation_energy_eV_per_atom": -0.021, "energy_above_hull_meV_per_atom": 120, "cohesive_energy_eV_per_atom": 2.93, "band_gap_eV": 0.44, "gap_is_direct": true, "least_direct_gap_eV": 0.44, "density_g_per_cm3": 5.33, "volume_Å3_per_atom": 26.55, "magnetic_order": "none", "dimensions_of_bonding": 3, "is_polar": true, "nearest_neighbours_Å": {"As–Se": 2.34, "Ag–Se": 2.62}, "neighbours": {"Ag": "5 Se (1 at 2.62, 3 at 2.67 and 1 at 3.50 Å)", "As": "4 Se (1 at 2.34 and 3 at 2.63 Å)", "Se1": "2 Ag at 2.62 and 3.50 Å and 3 As at 2.63 Å", "Se2": "1 As at 2.34 Å and 3 Ag at 2.67 Å"}, "lowest_mixture_of_other_formulas": [{"formula": "Ag3AsSe3", "space_group": "Pnma", "share_of_atoms": 0.583, "formation_energy_eV_per_atom": -0.136}, {"formula": "As2Se3", "space_group": "P2_1/c", "share_of_atoms": 0.417, "formation_energy_eV_per_atom": -0.137, "structure_is_from": "the Materials Project"}], "energy_above_that_mixture_meV_per_atom": 115}, "measured": ["Measured on AgAsSe2 (rocksalt (B1), Fm-3m): band gap 0.9 eV.", "Measured on AgAsSe2 (phase not stated): formation enthalpy -54.4 kJ/mol, or -0.141 eV/atom (298 K, EMF).", "Measured on AgAsSe2 (phase not stated): formation enthalpy -54.4 kJ/mol (298 K, EMF).", "Measured on AgAsSe2 (R-3m): volume 22.54 Å³/atom (diffraction)."], "notes_on_the_results": {"notes": ["With a gap as narrow as this crystal's, r²SCAN+rVV10 can put the wrong valley lowest, as it does in Ge.", "Through its 5 Se, Ag shares edges with 3 As, and corners with 8 Ag (Ag–Se–Ag 114 to 180°) and 3 As. Through its 4 Se, As shares edges with 3 Ag, and corners with 3 Ag and 6 As (As–Se–As 117°).", "The crystal lies 120 meV per atom above another structure of this formula, one built by analogy with a form of AgAsS₂, in space group R-3. That structure has a formation energy of −0.141 eV per atom and 23.9 Å³ per atom, and is listed with 24 atoms in its primitive cell. On its own mesh of k-points, that structure's gap is 1.2 eV in r²SCAN+rVV10.", "Another structure of this formula, a measured one (COD 1509200) in space group R-3m, lies 77 meV per atom below the crystal.", "No moments survive from a start with parallel spins.", "The band gap is direct, at H."], "on_the_method": {"known_error": "On compounds with a large volume per atom in our tests, it missed measured formation enthalpies by 0.06 eV per atom and volumes by 1.7% on average. Its competing phases and elements may have used any of our builds. Put on one zero, their energies agreed within 0.13 meV per atom in nine of ten, but about one magnetic run in fifty ended in another state."}}, "run_times": {"relaxation_and_ground_state": ["The learned potential PET-MAD, first guess at the structure, which DFT may not use (4 atoms): 9 s on 4 vCPUs (AMD EPYC).", "r²SCAN+rVV10 single point, 2 runs (4 atoms): 12 s (100 k-points, spin-polarised) and 13 s (450 k-points) on 4 vCPUs (Intel Xeon).", "r²SCAN+rVV10 relaxation (4 atoms, 100 k-points, 7 steps): 16 s on 4 vCPUs (Intel Xeon).", "r²SCAN+rVV10 single point with band energies, 2 runs (4 atoms, 240 k-points): 6 s (bands at 3 k-points) and 25 s (bands at 132 k-points) on 4 vCPUs (Intel Xeon).", "Together these used 5.4 vCPU-minutes."]}}